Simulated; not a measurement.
{"formula": "Ca3Y2TaN6", "space_group": "C2/m", "property": "plasma frequency and Fermi velocity", "method": {"name": "r²SCAN", "program": "The DFT code and BoltzTraP2 26.3.1", "known_error": "In our tests on 28 metals, its plasma frequencies missed the measured ones by 13% in the median and were mostly too high, most of all in the magnets Fe and FeSn, at 1.7 and 2.6 times the measured."}, "notes": ["BoltzTraP2 interpolated the bands from 366 irreducible k-points. The sums over the Fermi surface are at 300 K, without spin–orbit coupling. The plasma frequency is Drude's, unscreened. All electrons are taken to have one mean free path λ, which isn't calculated. Correlations that make electrons heavier are left out.", "These are the figures of the magnetic order that is given, and can change much with that order."], "caution": "The crystal's structure or ground state is in some doubt; see the notes after the results.", "values": {"plasma_frequency_eV": 2.21, "rms_fermi_velocity_1e5_m_per_s": 2.12, "resistivity_times_mean_free_path_1e-16_ohm_m2": 24.2, "lowest_plasma_frequency_eV": 2.17, "highest_plasma_frequency_eV": 2.3, "resistivity_times_mean_free_path_along_best_axis_1e-16_ohm_m2": 22.0, "resistivity_times_mean_free_path_along_worst_axis_1e-16_ohm_m2": 25.7, "spin_polarisation_of_current_percent": -24}, "structure": {"cell": {"a": 5.86, "b": 10.153, "c": 5.937, "beta": 109.26}, "sites": [["Ca", "2a", 0, 0, 0], ["Ca", "4g", 0, 0.3359, 0], ["Y", "4h", 0, 0.1667, 0.5], ["Ta", "2d", 0, 0.5, 0.5], ["N", "4i", 0.2688, 0, 0.7168], ["N", "8j", 0.2253, 0.348, 0.7203]], "relaxed_in": "r²SCAN", "starting_structure": "a calculated one from the Alexandria database"}, "ground_state": {"method": "r²SCAN", "program": "dft", "energy_above_hull_meV_per_atom": 76, "magnetic_order": "ferromagnetic", "kind_of_order_is_decided_in_this_method": false}, "notes_on_the_results": {"notes": ["The plasma frequency is 2.30 eV at 14° from [10−1] and 2.17 across that direction, with a root mean square of 2.21.", "The resistivity times λ is 22.0 × 10⁻¹⁶ Ω m² at 10° from [10−1], 25.2 at 10° from [101] and 25.7 along b, with a harmonic mean of 24.2.", "The mean plasma frequency is 1.36 eV for the majority spin and 1.75 eV for the minority spin, which add in squares. In these sums the two spins have 0.18 and 0.40 states per eV and atom, with root-mean-square velocities of 2.33 and 2.02 × 10⁵ m/s. With one relaxation time, the current's spin polarisation is 24%, in favour of the minority spin.", "The remaining notes are on the crystal's structure and ground state.", "The magnetic order is undecided, since no order with opposed spins was tried. DFT often gives a metal weak moments that the real one lacks, so this one's may not be real.", "The ground state's Fermi level lies about 0.5 eV below a gap of about 1.3 eV, with 1 hole between them for every 12 atoms."]}, "run_times": {"this_property": ["r²SCAN single point with band energies, 3 runs (12 atoms, 576 k-points, spin-polarised): from 33 s (bands at 320 k-points) to 41 s (bands at 366 k-points) on 16 vCPUs, summing to 1.9 min.", "BoltzTraP2, band interpolation and Boltzmann transport, 2 runs (12 atoms, 11 bands): 6 s (150 irreducible k-points) and 6 s (366 irreducible k-points) on 4 vCPUs (AMD EPYC).", "Together these used 30 vCPU-minutes."]}}